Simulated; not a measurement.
{"formula": "C14H8N6Ni2", "space_group": "C2/c", "property": "relaxed structure and formation energy", "method": {"name": "r²SCAN+rVV10", "program": "dft", "known_error": "On molecular and organic crystals with hydrogen in our tests, none with a Hubbard U, it put 14 formation energies 0.1 eV per atom below their measured enthalpies, and made volumes 5% too small, on average. Its competing phases and elements may have used any of our builds. Put on one zero, their energies agreed within 0.13 meV per atom in nine of ten, but about one magnetic run in fifty ended in another state."}, "notes": ["The hull is built from a list of measured and predicted phases of these elements, in the same method. Most of those were relaxed by a learned potential and then loosely by DFT, which in a few left the potential's cell as it was.", "In our tests the cohesive energies of 22 transition metals missed by 0.4 eV per atom on average, and a compound carries its elements' errors in proportion.", "The formation energy leaves out zero-point energy, which matters with so much hydrogen.", "An organic compound can lie far above the hull and still keep, since its bonds change only over high barriers.", "The groups are judged by their atoms' distances, and leave out bonds to metals.", "A label such as Ni1 counts that element's sites, in the structure's order.", "Our list of phases has no other structure of this formula, so none was compared.", "Without a U, the gap in r²SCAN+rVV10 of a compound with moments on an open d shell can be several times too narrow.", "r²SCAN+rVV10 can choose the wrong magnetic order, or give one to a crystal that really has none."], "caution": "Some of these results are doubtful; see the notes after them.", "values": {"formation_energy_eV_per_atom": 0.083, "energy_above_hull_meV_per_atom": 227, "cohesive_energy_eV_per_atom": 5.42, "band_gap_eV": 2.59, "gap_is_direct": false, "least_direct_gap_eV": 2.64, "density_g_per_cm3": 2.0, "volume_Å3_per_atom": 10.46, "magnetic_order": "ferromagnetic", "kind_of_order_is_decided_in_this_method": false, "net_moment_μB_per_formula_unit": 1.0, "covalent_groups_of_non_metals_per_formula_unit": {"C10H8N2": 1, "CN": 4}, "dimensions_of_bonding": 2, "is_polar": false, "nearest_neighbours_Å": {"C–H": 1.08, "C–N": 1.16, "Ni–C": 1.83, "Ni–N": 2.04}, "neighbours": {"Ni1": "4 C (2 at 1.83 and 2 at 1.84 Å) [NiC₄ square]", "Ni2": "6 N (2 at 2.04, 2 at 2.08 and 2 at 2.09 Å) [NiN₆ octahedron, angles 78 to 99°]", "C1, C3 and C6": "1 H at 1.08 Å and 2 C at 1.39 Å (C–C–C 119°)", "C2": "1 N at 1.35 Å and 2 C at 1.39 and 1.47 Å", "C4": "1 H at 1.08 Å, 1 N at 1.33 Å and 1 C at 1.39 Å (N–C–C 123°)", "C5 and C7": "1 N at 1.16 Å and 1 Ni at 1.83 to 1.84 Å (N–C–Ni 176°)", "N1": "2 C at 1.33 and 1.35 Å (119° apart) and 1 Ni at 2.09 Å", "N2 and N3": "1 C at 1.16 Å and 1 Ni at 2.04 to 2.08 Å (C–N–Ni 145 to 158°)", "H1, H2, H3 and H4": "1 C at 1.08 Å"}, "lowest_mixture_of_other_formulas": [{"formula": "C3H6N6", "space_group": "P2_1/c", "share_of_atoms": 0.417, "formation_energy_eV_per_atom": -0.23}, {"formula": "C", "share_of_atoms": 0.383}, {"formula": "NH3", "space_group": "P2_13", "share_of_atoms": 0.133, "formation_energy_eV_per_atom": -0.365, "structure_is_from": "the Materials Project"}, {"formula": "Ni", "share_of_atoms": 0.067}], "energy_above_that_mixture_meV_per_atom": 227}, "structure": {"cell": {"a": 6.464, "b": 16.583, "c": 11.714, "beta": 91.54}, "sites": [["Ni", "4a", 0, 0, 0], ["Ni", "4e", 0, 0.3689, 0.25], ["C", "8f", 0.0458, 0.2919, 0.9006], ["C", "8f", 0.0949, 0.1977, 0.217], ["C", "8f", 0.1235, 0.3676, 0.8758], ["C", "8f", 0.1545, 0.2245, 0.8658], ["C", "8f", 0.1807, 0.0737, 0.5643], ["C", "8f", 0.1951, 0.1272, 0.1844], ["C", "8f", 0.1951, 0.0281, 0.8963], ["N", "8f", 0.169, 0.2711, 0.1902], ["N", "8f", 0.1818, 0.4494, 0.1668], ["N", "8f", 0.2044, 0.3829, 0.3887], ["H", "8f", 0.0435, 0.4218, 0.9011], ["H", "8f", 0.0959, 0.2845, 0.5535], ["H", "8f", 0.0987, 0.1647, 0.8834], ["H", "8f", 0.1357, 0.0688, 0.208]], "relaxed_in": "r²SCAN+rVV10", "before_relaxation": {"source": "a measured one from the Crystallography Open Database", "space_group": "C2/c", "cell": {"a": 6.519, "b": 16.698, "c": 12.019, "beta": 90.85}, "sites": [["Ni", "4a", 0, 0, 0], ["Ni", "4e", 0, 0.3713, 0.25], ["C", "8f", 0.0529, 0.29, 0.8992], ["C", "8f", 0.095, 0.2005, 0.217], ["C", "8f", 0.1277, 0.364, 0.8738], ["C", "8f", 0.1574, 0.2235, 0.8653], ["C", "8f", 0.1817, 0.0728, 0.5669], ["C", "8f", 0.1937, 0.1311, 0.1855], ["C", "8f", 0.1973, 0.0264, 0.8957], ["N", "8f", 0.1675, 0.273, 0.1906], ["N", "8f", 0.1828, 0.4516, 0.1654], ["N", "8f", 0.2069, 0.3867, 0.3857], ["H", "8f", 0.06, 0.409, 0.892], ["H", "8f", 0.062, 0.284, 0.562], ["H", "8f", 0.108, 0.171, 0.884], ["H", "8f", 0.136, 0.0777, 0.211]]}}, "measured": ["Measured at an unlisted temperature: a = 6.519 Å, b = 16.698 Å, c = 12.019 Å and β = 90.85° (Zuo et al., Acta Crystallographica E, 2015; COD 2240786). The relaxed volume is 4.0% smaller. In the measured cell, the relaxed fractional coordinates put every atom but H within 0.08 Å of its measured place, and every H within 0.27 Å. A measured place of H is often rough, above all where it was found with X-rays, which hardly see H and put it too near the atom that it is bonded to. One C atom's nearest N in the measured crystal lies at 1.14 Å, and in the relaxed one those two lie 1.16 Å apart. Either the calculation or the measurement may be at fault, since published coordinates are often much less sure than the cell."], "notes_on_the_results": {"notes": ["DFT reaches this structure both by itself and after a learned potential has taken the relaxation's first steps. No distortion of lower symmetry was looked for, except any that an order of spins or orbitals brings, so the crystal may be unstable against one.", "The formula unit of a net moment is C7H4N3Ni.", "The lowest orders that were compared lie within 1 meV per magnetic atom of each other, so in this method the crystal would order only below about 10 K, if at all, unless other pairs of spins couple more strongly.", "The strongest bonds, judged by their lengths, form layers, and the shortest contact between those is N–H at 2.64 Å. Between atoms other than H it is Ni–C at 3.25 Å.", "The formation energy is relative to ferromagnetic fcc Ni, graphite, N₂ molecules and H₂ molecules.", "The magnetic order is undecided, since the lowest states are too close to rank with confidence.", "The band gap runs from the top of the valence bands at a point near k = (0.34, 1, −0.26) in the majority spin to the bottom of the conduction bands at a point near k = (0.33, 0.06, 0.42) in the other. The least direct gap within one spin lies at a point near k = (0.47, 0, 0.42). Here k is in the reciprocal axes of the conventional cell."]}, "run_times": {"relaxation_and_ground_state": ["The learned potential PET-OMat, first guess at the structure, which DFT may not use (60 atoms): 16 s on 4 vCPUs (Intel Xeon).", "r²SCAN+rVV10 single point, 15 runs: from 10 s (60 atoms, 12 k-points, spin-polarised, light settings) to 24 s (120 atoms, 8 k-points, spin-polarised, light settings) on 16 vCPUs (AMD EPYC), summing to 4.0 min.", "r²SCAN+rVV10 relaxation, 4 runs (60 atoms, spin-polarised): from 29 s (12 k-points, 8 steps) to 71 s (72 k-points, 2 steps) on 16 vCPUs (AMD EPYC), summing to 3.1 min.", "r²SCAN+rVV10 single point with band energies, 3 runs (60 atoms, 72 k-points, spin-polarised): from 39 s (bands at 17 k-points) to 64 s (bands at 53 k-points) on 16 vCPUs (AMD EPYC), summing to 2.7 min.", "Together these used 2.6 vCPU-hours."]}}